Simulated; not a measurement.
{"formula": "B2AsP", "space_group": "P-4m2", "property": "point defect", "of": {"defect": "As on B's site"}, "method": {"name": "HSE06 supercell at one k-point, with the atoms held where r²SCAN left them after a search in PBEsol, and corrected for its size", "program": "VASP 6.6.1, with our DFT code for the band gap and the permittivities, and pydefect 0.10.1 for the correction"}, "notes": ["Charges from +2 to −2 were calculated, in a supercell of 68 atoms whose images lie 9.9 Å apart. There, at one mean-value k-point, away from Γ, VASP relaxed 18 defect structures with PBEsol, and then, with r²SCAN, the best at each charge that the defect held. A relaxation stops, often at its first step in the second functional, once it is predicted to gain under 4 meV more in the first or 8 meV in the second, and that gain is counted. One that runs out of steps may have up to 50 meV left. The size correction (after Kumagai and Oba) uses a static permittivity of 9.1 to 9.2 by axis.", "Only the nearest neighbours are listed, so longer bonds may be left out.", "The remaining notes are on the crystal's structure and ground state.", "The gap in r²SCAN is typically 20 to 30% too narrow, by our tests."], "values": {"host_band_gap_eV": 1.8, "stable_charges": [2, 1, 0], "transition_levels": [{"charges": "+2/+1", "above_valence_band_eV": 0.92, "below_conduction_band_eV": 0.88}, {"charges": "+1/0", "above_valence_band_eV": 1.4, "below_conduction_band_eV": 0.4}]}, "structure": {"cell": {"a": 3.293, "c": 4.661}, "sites": [["B", "2g", 0, 0.5, 0.2624], ["As", "1a", 0, 0, 0], ["P", "1c", 0.5, 0.5, 0.5]], "relaxed_in": "r²SCAN", "starting_structure": "a calculated one from the Alexandria database"}, "ground_state": {"method": "r²SCAN", "program": "our DFT code", "energy_above_hull_meV_per_atom": 29, "magnetic_order": "none"}, "notes_on_the_results": {"notes": ["VASP then ran HSE06 on three of the defect's structures and on the perfect cell, with the atoms held. Those are the states that were stable in r²SCAN or might become so, and the hybrid hasn't tested any other charge. The valence-band top is the perfect cell's highest level, moved by r²SCAN's step from its k-point to the true top, and the gap of 1.8 eV is HSE06's by our DFT code.", "As the Fermi level rises through the gap, the defect's charge goes from +2 to +1, then 0. (+2/+1) lies 0.92 eV above the valence-band top and 0.88 eV below the conduction-band bottom. (+1/0) lies 1.40 eV above the valence-band top and 0.40 eV below the conduction-band bottom. No negative state was found to be stable in the gap.", "Counting from the valence-band top, the study from r²SCAN's energies, in the same gap, has (+2/+1) at 0.85 eV; (+1/0) at 1.38 eV.", "At a charge of +2, it has 2 P at 2.24 Å and 2 As at 2.30 Å, where B had 2 P at 1.98 Å and 2 As at 2.05 Å. At a charge of +1, with one unpaired electron and 59% of the atoms' spin on two P and one As, it has 2 P at 2.30 Å and 2 As at 2.32 Å, where B had 2 P at 1.98 Å and 2 As at 2.05 Å. At a charge of 0, it has 2 P at 2.32 to 2.39 Å and 2 As at 2.34 Å, where B had 2 P at 1.98 Å and 2 As at 2.05 Å."], "on_the_method": {"known_error": "This sort of defect wasn't checked systematically, but donors' levels deeper than 0.1 eV were 0.3 eV from measured ones on average, and anion vacancies' 0.5 eV."}}, "run_times": {"this_property": ["Our DFT code, r²SCAN single point (4 atoms, 245 k-points): 5 s on 4 vCPUs (Intel Xeon).", "Our DFT code, HSE06 single point with band energies (4 atoms, 256 k-points, bands at 3 k-points): 16 s on 16 vCPUs (Intel Xeon).", "Our DFT code, r²SCAN single point with band energies (4 atoms, 567 k-points, bands at 4 k-points): 7 s on 4 vCPUs (Intel Xeon).", "Our DFT code, r²SCAN DFPT Γ-point phonons, permittivity and Born charges with their ground state (4 atoms, 490 k-points, 1,690-point k-mesh for the density and further k-points of its own for the field's response): 53 s on 4 vCPUs (AMD EPYC).", "pydefect, finite-size charge corrections, 19 runs: 2 to 3 s each on 4 vCPUs (AMD EPYC), summing to 48 s.", "Its runs, timed or not, include those on the perfect crystal, and the semilocal search for the defect's structures."]}}